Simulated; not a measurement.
{"formula": "Ag2HgSnSe2S2", "space_group": "C2", "property": "spontaneous polarisation and its reversal", "method": {"name": "r²SCAN+rVV10, with a search for a non-polar structure from which the Berry phase could be followed, at 0 K", "program": "The DFT code, with our own scripts for that search", "known_error": "The error of these figures isn't known, since our tests against measurement counted no such run."}, "notes": ["The search can miss a real ferroelectric, as in our tests it did NaNO₂, which reverses by turning its groups.", "The values leave out spin–orbit coupling.", "The remaining notes are on the crystal's structure and ground state.", "r²SCAN+rVV10 puts Cu's and Ag's filled d levels too high, so such a compound's gap is typically 0.6 to 1.1 eV too narrow, and can close."], "caution": "Some of these results are doubtful; see the notes after them.", "values": {"spontaneous_polarisation_μC_per_cm2": null, "switching_barrier_upper_bound_meV_per_atom": null, "polar_well_depth_upper_bound_meV_per_atom": null, "ideal_switching_field_upper_bound_MV_per_cm": null}, "structure": {"cell": {"a": 13.379, "b": 5.81, "c": 5.873, "beta": 115.6}, "sites": [["Ag", "4c", 0.2463, 0, 0.2898], ["Hg", "2a", 0, 0.5577, 0], ["Sn", "2b", 0, 0.0416, 0.5], ["Se", "4c", 0.1335, 0.7855, 0.8565], ["S", "4c", 0.1155, 0.2673, 0.3618]], "relaxed_in": "r²SCAN+rVV10", "starting_structure": "a calculated one from the Open Quantum Materials Database"}, "ground_state": {"method": "r²SCAN+rVV10", "program": "dft", "energy_above_hull_meV_per_atom": 29, "magnetic_order": "none"}, "notes_on_the_results": {"notes": ["This run failed a check, so its figures are only in these notes, as calculated, and aren't given as values. The non-polar structure that was found is so distant that, without a firm path to it, it says little of the polar well.", "No polarisation or barrier is given. The reference is a non-polar structure halfway to the reversed crystal, but it has no gap, or one under 0.15 eV, in r²SCAN+rVV10 (whose gaps are usually too narrow). Each atom is taken straight to a nearby place of its kind in the reversed copy, so routes on which a group turns far, and most on which layers slide, aren't tried.", "Relaxed with its symmetry held, the reference has space group Immm, and came out 347 meV per atom above the crystal.", "With its own axes and origin, it has a = 4.973 Å, b = 5.42 Å and c = 12.612 Å, with Ag at 4i (0, 0, 0.2255), Hg at 2a (0, 0, 0), Sn at 2c (0.5, 0.5, 0), Se at 4j (0.5, 0, 0.339) and S at 4j (0.5, 0, 0.0895).", "The reference lies so high that it says little of how firmly the crystal is polar, and no depth is given for the polar well.", "The search found only far references, which take a large shear, or a shift of over 1.2 Å for some atom or 0.56 Å as a root mean square. A real crystal may well not switch by so long a route.", "Of five far references that were found, DFT was given only the nearest two."]}, "run_times": {"this_property": ["The learned potential PET-OMat, screening of polarisation-switching paths (8 atoms, 5 paths): 17 s on 4 vCPUs (Intel Xeon).", "r²SCAN+rVV10 relaxation, 6 runs (8 atoms): from 12 s (240 k-points, 6 steps) to 31 s (96 k-points, 18 steps) on 16 vCPUs (AMD EPYC), summing to 2.2 min.", "r²SCAN+rVV10 single point (8 atoms, 588 k-points): 13 s on 16 vCPUs (AMD EPYC).", "Together these used 40 vCPU-minutes."]}}